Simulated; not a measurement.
{"formula": "(NH4)2VO(P2O7)", "space_group": "P4bm", "property": "relaxed structure and formation energy", "method": {"name": "r²SCAN+U+rVV10 (U = 1 eV on V)", "program": "dft", "known_error": "On oxides and halides with a U in our tests, it missed measured formation enthalpies by 0.03 eV per atom and volumes by 2% on average. Its competing phases and elements may have used any of our builds. Put on one zero, their energies agreed within 0.13 meV per atom in nine of ten, but about one magnetic run in fifty ended in another state."}, "notes": ["The hull is built from a list of measured and predicted phases of these elements, in the same method. Most of those were relaxed by a learned potential and then loosely by DFT, which in a few left the potential's cell as it was.", "The energies of the metals with a U, and of O₂, F₂ and Cl₂, each have a shift that is fitted to measured formation enthalpies.", "The formation energy leaves out zero-point energy, which matters with so much hydrogen, and in our tests those of compounds rich in N–H bonds lay 0.06 to 0.19 eV per atom below their measured enthalpies.", "A label such as H1 counts that element's sites, in the structure's order.", "The formation energy is relative to N₂ molecules, H₂ molecules, V's fitted energy, black P (measured enthalpies usually start from red P or else from white P, which lies higher) and O₂'s fitted energy.", "In our tests on six oxides and oxyhalides of Ti or V with one d electron, the gap in r²SCAN with a U was 0.1 to 0.7 eV too narrow in three, but about 0.8 too wide in the three whose measured gaps are only 0.1 to 0.2 eV.", "r²SCAN+U+rVV10 can choose the wrong magnetic order, or give one to a crystal that really has none.", "A U can give moments to a compound with one d electron that really has none, as it does the metal SrVO₃, and VO₂, whose ions really pair."], "caution": "Some of these results are doubtful; see the notes after them.", "values": {"formation_energy_eV_per_atom": -1.533, "energy_above_hull_meV_per_atom": 14, "band_gap_eV": 2.63, "gap_is_direct": true, "least_direct_gap_eV": 2.63, "density_g_per_cm3": 2.37, "volume_Å3_per_atom": 9.25, "magnetic_order": "antiferromagnetic", "kind_of_order_is_decided_in_this_method": true, "net_moment_μB_per_formula_unit": 0.0, "dimensions_of_bonding": 2, "is_polar": true, "nearest_neighbours_Å": {"N–H": 1.02, "P–O": 1.5, "V–O": 1.59}, "neighbours": {"N": "4 H (1 at 1.02, 2 at 1.03 and 1 at 1.04 Å)", "H1": "1 N at 1.02 Å, facing 2 O at 2.32 Å (N–H···O 127°)", "H2": "1 N at 1.04 Å, facing 1 O at 1.68 Å (N–H···O 179°)", "H3": "1 N at 1.03 Å, facing 1 O at 1.90 Å (N–H···O 148°)", "V": "5 O (1 at 1.59 and 4 at 1.98 Å) [VO₅ square pyramid]", "P": "4 O (1 at 1.50, 2 at 1.52 and 1 at 1.61 Å)", "O1": "1 V at 1.59 Å", "O2": "2 P at 1.61 Å (140° apart)", "O3": "1 P at 1.50 Å", "O4": "1 P at 1.52 Å and 1 V at 1.98 Å (P–O–V 139°)"}, "lowest_mixture_of_other_formulas": [{"formula": "(NH4)2HPO4", "space_group": "P2_1/c", "share_of_atoms": 0.508, "formation_energy_eV_per_atom": -1.111, "structure_is_from": "the Materials Project"}, {"formula": "VPO4", "space_group": "Cmcm", "share_of_atoms": 0.286, "formation_energy_eV_per_atom": -2.564, "structure_is_from": "the Materials Project"}, {"formula": "NH4H2PO4", "space_group": "Fdd2", "share_of_atoms": 0.191, "formation_energy_eV_per_atom": -1.314, "structure_is_from": "the Materials Project"}, {"formula": "N2", "share_of_atoms": 0.016}], "energy_above_that_mixture_meV_per_atom": 14}, "structure": {"cell": {"a": 8.354, "c": 5.569}, "sites": [["N", "4c", 0.1687, 0.6687, 0], ["H", "4c", 0.1841, 0.6841, 0.1796], ["H", "4c", 0.2457, 0.7457, -0.0909], ["H", "8d", 0.0524, 0.6911, 0.9506], ["V", "2a", 0, 0, 0.4861], ["P", "4c", 0.3714, 0.8714, 0.4971], ["O", "2a", 0, 0, 0.7709], ["O", "2b", 0.5, 0, 0.3991], ["O", "4c", 0.3715, 0.8715, 0.7668], ["O", "8d", 0.076, 0.214, 0.3834]], "relaxed_in": "r²SCAN+U+rVV10 (U = 1 eV on V)", "before_relaxation": {"source": "a calculated one from the Materials Project", "space_group": "P4bm", "cell": {"a": 8.426, "c": 5.811}, "sites": [["N", "4c", 0.1738, 0.6738, 0], ["H", "4c", 0.0981, 0.5981, 0.0838], ["H", "4c", 0.2373, 0.7373, 0.1203], ["H", "8d", 0.1084, 0.7491, 0.8986], ["V", "2a", 0, 0, 0.4864], ["P", "4c", 0.3718, 0.8718, 0.5015], ["O", "2a", 0, 0, 0.7686], ["O", "2b", 0.5, 0, 0.3938], ["O", "4c", 0.3731, 0.8731, 0.7584], ["O", "8d", 0.0759, 0.2151, 0.3859]]}}, "notes_on_the_results": {"notes": ["DFT reaches this structure both by itself and after a learned potential has taken the relaxation's first steps. No distortion of lower symmetry was looked for, except any that an order of spins or orbitals brings, so the crystal may be unstable against one.", "The lowest orders that were compared lie within 1 meV per magnetic atom of each other, so in this method the crystal would order only below about 10 K, if at all, unless other pairs of spins couple more strongly.", "Through its 5 O, V shares corners with 4 P. Through its 4 O, P shares corners with 2 V and 1 P (P–O–P 140°). That count leaves out N.", "The strongest bonds, judged by their lengths, form layers and separate NH₄ groups, and the shortest contact between those is H–O at 1.68 Å. Between atoms other than H it is N–O at 2.72 Å.", "Occupations of the d shells' natural orbitals, out of 1 for each spin, with U = 1 eV on V: V, majority 0.99, 0.38, 0.29 × 2, 0.22 and minority 0.32, 0.23 × 2, 0.21, 0.08.", "The electrons with a U may settle in several states, and this is the lowest that a search found in this cell.", "The band gap is direct, at M."]}, "run_times": {"relaxation_and_ground_state": ["The learned potential PET-OMat, first guess at the structure, which DFT may not use (42 atoms): 26 s on 4 vCPUs (AMD EPYC).", "r²SCAN+U+rVV10 single point, 14 runs (spin-polarised): from 9 s (42 atoms, 16 k-points, light settings) to 23 s (84 atoms, 16 k-points, light settings) on 16 vCPUs, summing to 3.5 min.", "r²SCAN+U+rVV10 single point (42 atoms, 24 k-points, light settings): 15 s on 4 vCPUs (AMD EPYC).", "r²SCAN+U+rVV10 search for the lowest filling of the orbitals, 3 runs (42 atoms, 8 k-points, spin-polarised, light settings): 37 to 77 s each on 4 vCPUs (AMD EPYC), summing to 3.2 min.", "r²SCAN+U+rVV10 relaxation, 4 runs (42 atoms, spin-polarised): from 36 s to 53 s (both of those: 175 k-points, 2 steps) on 16 vCPUs (AMD EPYC), summing to 2.9 min.", "r²SCAN+U+rVV10 single point with band energies, 2 runs (42 atoms, 175 k-points, spin-polarised): 34 s (bands at 13 k-points) and 48 s (bands at 27 k-points) on 16 vCPUs (AMD EPYC).", "Together these used 2.3 vCPU-hours."]}}